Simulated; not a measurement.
{"film": "amorphous In–Zn oxide (In:Zn = 2:1)", "defect": "one added H", "method": "Plane-wave PAW DFT in VASP 6.6.1, with the potentials In_d, Ga_d_GW, Zn, O and H, at 450 eV, in a periodic amorphous cell of about 72 metal atoms, made self-consistent at the one k-point (¼, ¼, ¼). Each run begins with a rough one in PBEsol, which in a charged cell gives a BRMIX warning, as it starts from neutral atoms. Every run is a single point at a structure that r²SCAN relaxed in our DFT code, in a cell that a learned potential had quenched. A defect's structure is a minimum from a search about one site. It needn't be the lowest there, nor its charge the stable one. The cell has one defect for about 100 O, and a uniform background cancels any charge. Its O are matched to the perfect film's by the least movement, which also names any vacant site, and a distance from the defect is from the nearest of that site and its H. r²SCAN and LAK are meta-GGAs, and HSE06 is a screened hybrid. A quadrupole coupling, as NMR sees it, is C_Q = eQV_zz/h, where V_zz is the largest principal value in size of the electric field gradient at the nucleus, with the atoms at rest and no spin. η is that tensor's asymmetry, from 0 to 1, and near 1 the sign of C_Q means little. Q is 2.85783 for ²H, −25.58 for ¹⁷O, 772 for ¹¹⁵In, 107 for ⁷¹Ga and 122 for ⁶⁷Zn, in mb (Pyykkö, Mol. Phys. 116, 1328, 2018), the last good to 8%. The cores are frozen, so their polarisation is left out. The atoms described are any H, any hydroxyl's O, the nearest metal to any H on metal and, where electrons are trapped, the nearby metal or pair of metals whose spheres gain most s electrons in r²SCAN. Beside an H, those must also match the metals that hold the electrons in our DFT code. If that leaves no O or no metal, the most changed one is added, which is that within 4 Å whose 1s level the defect moves most, up or down. In, Ga and Zn count as bonded to O within 2.65, 2.35 and 2.5 Å, and to H within 2.45, 2.2 and 2.25, and H to O within 1.3.", "film's_making": "The film is modelled by 8 cubic, periodic and stoichiometric cells of 168 atoms, with no surface and no hydrogen of their own. A learned potential cooled each from a melt, at 30 K/ps from 1,900 to 700 K, at no pressure. Most compositions were cooled more slowly, but those like this one then tend to crystallise. r²SCAN relaxed the cells to zero pressure, though a cube keeps a shear stress of about 1 GPa, and aged them: it put a vacancy (neutral, and +2) or a proton at each O, or a hydride beside each metal atom, relaxed, undid that and relaxed again, and kept any form that was over 0.04 eV lower with no O–O or metal–metal bond. A wider search can still find lower ones. A sputtered or ALD film isn't made so, and its structure may differ.", "known_errors": "Against PySCF's r²SCAN with all electrons in 11 small molecules, the gradients at In, Ga and Zn were on average 10 to 12% too small with the usual potentials, and 2 to 4% with semicore ones, which free the next s and p shells. With either they were about 4% too small at O, and 3% too large at H. In four cells of amorphous InGaZnO₄, semicore potentials raised In's by 10%, Ga's by 9% and Zn's by 4%. No value here is corrected for that. In five defects' cells with the usual potentials, a cutoff of 600 eV or four k-points moved an element's in r²SCAN by under 1% on average. No larger cell was tried, and no second code has repeated a film.", "lab_check": "Against seven measured couplings of Zn, Ga and O in crystalline oxides and hydroxides, r²SCAN's median miss was 20%, which misses our bar of 15%, LAK's 20% and HSE06's 18%. r²SCAN's were 20 to 26% too small at three Ga, 43% at the one Zn, and up to 17% too large at three O. With semicore potentials, which we tried afterwards, its median miss was 18%. We found none at In or H, or in a film.", "series": "Quadrupole couplings: added H atoms in amorphous In–Zn oxide (In:Zn = 2:1)", "cell": {"name": "cell 4, site 82", "atoms_with_no_defect": "In48 Zn24 O96", "side_Å": 13.02, "film's_density_g/cm³": 6.48}, "charge": "−1", "hydrogen_is": "H on metal", "atoms_within_4_Å_of_the_defect_or_described_below,_by_their_numbers_in_this_cell,_xyz_in_Å": "H 168: 0.00 0.00 0.00; In 31: -0.66 -1.68 -0.07; Zn 53: -0.50 2.12 -0.24; Zn 66: 2.26 0.81 -0.52; O 158: 0.78 1.68 -1.64; O 90: 0.41 2.01 1.59; O 99: -0.58 -1.49 2.14; In 11: 0.79 0.13 2.56; O 121: 0.38 -1.80 -2.07; O 103: 2.56 0.09 1.30; O 134: -2.35 1.71 0.09; O 82: -2.77 -1.07 -0.04; In 9: 0.40 0.12 -2.95; Zn 59: -2.61 0.33 1.45; O 114: 1.52 -2.71 0.33; O 151: -1.67 0.44 -2.73; Zn 56: -3.14 0.55 -1.34; O 150: 2.74 -0.14 -2.35; O 97: -1.80 0.60 3.19; In 1: 2.52 -2.42 -1.72; O 74: -1.06 -3.71 -0.52; O 136: 2.76 2.75 -0.24", "about_this_form": ["This form came from a search for H on metal, which usually isn't the lowest at this charge: in r²SCAN a hydroxyl beside a metal–metal bond is often lower.", "The film doesn't go back once this defect is undone, so its changes include a lasting rearrangement."], "nuclei": [{"nucleus": "²H of atom 168", "is": "an H on metal", "neighbours_(and_how_many_O_each_metal_has)": "In at 1.81 Å (5 O), Zn at 2.19 Å (4 O); nearest O at 2.47 and 2.59 Å", "C_Q_MHz": {"r²SCAN": 0.048, "LAK": 0.05, "HSE06": 0.049}, "η": {"r²SCAN": 0.03, "LAK": 0.03, "HSE06": 0.02}}, {"nucleus": "¹⁷O of atom 103", "is": "the most changed O within 4 Å", "neighbours_(and_how_many_O_each_metal_has)": "Zn at 1.98 Å (4 O), In at 2.17 Å (5 O), In at 2.21 Å (6 O), In at 2.32 Å (6 O)", "from_the_defect_Å": 2.87, "in_the_perfect_film": "Zn at 2.01 Å (5 O), In at 2.10 Å (6 O), In at 2.18 Å (6 O), In at 2.23 Å (6 O)", "moved_from_there_Å": 0.41, "in_the_perfect_film_in_r²SCAN": {"C_Q_MHz": 2.26, "η": 0.15}, "C_Q_MHz": {"r²SCAN": -2.41, "LAK": -2.4, "HSE06": -2.34}, "η": {"r²SCAN": 0.82, "LAK": 0.77, "HSE06": 0.9}}, {"nucleus": "¹¹⁵In of atom 31", "is": "the nearest metal to an H on metal", "neighbours": "O at 2.12, 2.20, 2.22, 2.26 and 2.44 Å; H at 1.81 Å; nearest metal Zn at 3.19 Å", "from_the_defect_Å": 1.8, "in_the_perfect_film": "O at 2.17, 2.17, 2.19, 2.26, 2.29 and 2.33 Å; nearest metal Zn at 3.21 Å", "moved_from_there_Å": 0.18, "in_the_perfect_film_in_r²SCAN": {"C_Q_MHz": -150, "η": 0.26}, "C_Q_MHz": {"r²SCAN": -304, "LAK": -307, "HSE06": -318}, "η": {"r²SCAN": 0.62, "LAK": 0.6, "HSE06": 0.61}}], "other_atoms_within_4_Å": {"columns": "the atom (and its neighbours), its distance from the defect in Å, C_Q in MHz in the perfect film in r²SCAN, the same here in r²SCAN, LAK and HSE06, and η here in r²SCAN", "rows": ["Zn 53 (4 O and 1 H, was 4 O) 2.19 11.0 -20.3 -20.5 -21.1 0.38", "Zn 66 (4 O, was 5 O) 2.46 -10.3 23.6 24.2 23.8 0.70", "O 158 (In2Zn2) 2.47 1.53 -1.88 -1.72 -2.05 0.64", "O 90 (InZn3) 2.59 1.79 1.70 1.63 1.77 0.63", "O 99 (In3Zn) 2.67 3.07 2.58 2.50 2.72 0.44", "In 11 (5 O, was 6 O) 2.68 136 -166 -164 -174 0.72", "O 121 (In4) 2.77 -1.46 2.17 2.06 2.30 0.47", "O 134 (Zn4) 2.91 -1.09 -1.64 -1.60 -1.70 0.89", "O 82 (In2Zn2) 2.97 -2.21 1.20 1.15 1.30 0.54", "In 9 (5 O) 2.98 247 -164 -162 -174 0.75", "Zn 59 (4 O) 3.01 21.2 23.6 24.0 24.0 0.61", "O 114 (In4, was In4Zn) 3.13 -1.57 1.71 1.55 1.85 0.97", "O 151 (In2Zn) 3.23 5.02 5.10 4.61 5.42 0.53", "Zn 56 (5 O) 3.46 14.2 13.3 13.7 13.4 0.21", "O 150 (In3Zn2) 3.61 1.87 3.62 3.48 3.72 0.54", "O 97 (InZn3, was In2Zn3) 3.71 1.84 1.67 1.59 1.73 0.53", "In 1 (7 O) 3.89 134 -88 -88 -93 0.87", "O 74 (In4) 3.90 1.58 1.83 1.77 1.88 0.89", "O 136 (In2Zn2) 3.91 -1.80 -1.12 -1.13 -1.17 0.92"]}, "run_times": ["r²SCAN ground state, with core levels and field gradients, in VASP, 2 runs (168 to 169 atoms): 512 to 707 s each on 16 vCPUs (AMD EPYC).", "LAK ground state, with core levels and field gradients, in VASP (169 atoms): 1,134 s on 16 vCPUs (AMD EPYC).", "HSE06 ground state, with core levels and field gradients, in VASP (169 atoms): 2,878 s on 16 vCPUs (Intel Xeon)."]}